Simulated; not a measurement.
{"material": "amorphous W₅₅P₂₄Si₂₁", "nominal_atomic_percent": {"P": 24.0, "Si": 21.0, "W": 55.0}, "how_its_cells_were_made": "The learned potential PET-MAD-S 1.6 cooled 6 melts of about 100 atoms (starting temperature 2600 to 2700 K) at 28 to 30 K/ps, with its pressure corrected to DFT's, to 45% of their starting temperature, and then to 300 K in a few ps. VASP, in r²SCAN at one k-point, without spin, then relaxed each glass's atoms and volume at 0 K. So fast a quench leaves more disorder than a real glass has, and the composition may really crystallise or unmix.", "cells": 5, "density": {"method": "The volume that VASP's r²SCAN gave after the learned potential's quench.", "known_error": "Against 31 measured amorphous metals it was 3% high on average, and its root-mean-square error in a change was 9%.", "g_per_cm3": 12.6}, "resistivity": {"method": "Calculated by the Kubo–Greenwood formula, in r²SCAN without spin, by our plane-wave PAW DFT code, at 500 eV on a shifted 3×3×3 mesh. The formula's delta function is broadened to a half-width of 0.1 eV at 1/e of its height. The cells' conductivities are averaged over the axes and then over the cells. The structure is VASP's relaxed one, with no thermal motion, so the temperature enters only by the Fermi function. Spin–orbit coupling, localisation beyond the cell, and a real sample's impurities, voids and surfaces are left out.", "known_error": "It narrowly missed our bar on 93 measured amorphous metals with under 40% of Mn, Fe and Co. It was about 10% low on average, and the root-mean-square error of the logarithm was 26% (32% among films), against 53% for one constant. By a split made afterwards, the 71 that are based on transition metals give 21% against 28%, with 83% of clearly different pairs in the right order, where our bar is 85%. All ten that measure over 300 µΩ cm came out at 0.4 to 0.7 of that. Only one of the 93 held nitrogen, and none was a boride or phosphide of an early transition metal.", "numerical_tests": "In tests on other cells, a 4×4×4 mesh moved seven resistivities by −2 to +7%. In PBEsol, 200 atoms moved three glasses' by about 1%, and raised a better conductor's by 19%. Our own sum on VASP's matrix elements agreed within 3% in three cells, in r²SCAN and PBEsol.", "cautions": ["Some of these results are doubtful; see the notes after them."], "at_300_k_microohm_cm": 226.0, "its_standard_error_over_the_cells": 5.0, "by_cell_microohm_cm": {"1": 239.0, "2": 227.0, "3": 214.0, "4": 233.0, "5": 219.0}, "at_other_broadenings_microohm_cm": {"0.05 eV": 244.0, "0.2 eV": 211.0, "0.4 eV": 194.0}, "notes_on_the_results": {"cautions": ["In cells 1, 2, 3, 4 and 5, the program found no broadening at which the conductivity is level at 300 K.", "The ten checked alloys that were calculated at over 200 µΩ cm came out at 0.5 to 1.4 of their measured values, and mostly too low."]}}, "thermal_conductivity": {"method": "The electrons' part is from the same Kubo–Greenwood sums, in r²SCAN without spin, by our plane-wave PAW DFT code. The vibrations' part is by the harmonic theory of Allen and Feldman, in r²SCAN without spin, by our plane-wave PAW DFT code. That relaxed the atoms of cells 1 and 2 again, and found the force constants by perturbation theory, at 500 eV and Γ with the levels smeared by 0.2 eV. They were interpolated to 4×4×4 wavevectors, and the theory's delta function was given a standard deviation of 0.56 to 0.57 meV. The structure is frozen at every temperature. Anharmonicity and the long free paths of sound waves are left out.", "known_error": "It failed our check on 17 totals from laboratories, with a root-mean-square error of the logarithm of 44%, against 42% for a guess from one resistivity for all. Without one paper's three Fe–Sn films, whose values are indirect, those are 27 and 39%. By a split made afterwards, the seven non-magnetic ones, all bulk glasses of Zr or Pd, give 9 and 15%, but are too few to judge by. The electrons' part has the resistivity's error. In five non-magnetic glasses the vibrations' part was 0.4 to 0.8 of what the measured total leaves after the Wiedemann–Franz law. Only room temperature was compared.", "total_at_300_k_w_per_m_k": 3.75, "electrons_part_at_300_k_w_per_m_k": 3.31, "their_lorenz_number_v2_per_k2": 2.5e-08, "vibrations_part_at_300_k_w_per_m_k": 0.44, "total_by_temperature_w_per_m_k": {"100 K": 1.44, "150 K": 2.03, "200 K": 2.6, "250 K": 3.17, "300 K": 3.75, "400 K": 4.93, "500 K": 6.14, "600 K": 7.38}}, "thermopower": {"method": "The same Kubo–Greenwood sums, in r²SCAN without spin, by our plane-wave PAW DFT code.", "known_error": "It isn't converged in the mesh or the broadening, and halving or doubling that flipped its sign in about a third of 270 alloys. In three papers' nine glasses, eight of them based on Ca or Ga, its sign was right, and its root-mean-square error was 4 µV/K, against 6 for guessing zero. It didn't follow their changes with composition.", "at_300_k_microvolt_per_k": 4.1, "its_standard_error_over_the_cells": 3.0, "at_other_broadenings_microvolt_per_k": {"0.05 eV": 13.0, "0.2 eV": -0.4}}, "density_of_states": {"method": "Our sums over the same levels, in r²SCAN without spin, by our plane-wave PAW DFT code, each broadened by exp(−x²/s²) with s = 0.15 eV, and counting both spins.", "known_error": "It wasn't checked against measurements. A measured Sommerfeld coefficient is larger than the bare one, by the electrons' coupling to vibrations and spins.", "at_the_fermi_level_per_ev_and_atom": 0.46, "bare_sommerfeld_coefficient_mj_per_k2_and_mole_of_atoms": 1.1, "by_depth_below_the_fermi_level_per_ev_and_atom": {"0.5 eV": 0.53, "1 eV": 0.57, "1.5 eV": 0.61, "2 eV": 0.68, "2.5 eV": 0.74, "3 eV": 0.77, "3.5 eV": 0.74, "4 eV": 0.69, "4.5 eV": 0.61, "5 eV": 0.56, "5.5 eV": 0.51, "6 eV": 0.46, "6.5 eV": 0.41, "7 eV": 0.37, "7.5 eV": 0.31, "8 eV": 0.13}}, "thermodynamics": {"method": "Our harmonic sums over the modes of cells 1 and 2, in r²SCAN without spin, by our plane-wave PAW DFT code, at constant volume and with no part for electrons or spins.", "known_error": "They weren't checked against measurements. They leave out anharmonicity, expansion, the glass transition and the configurational entropy.", "heat_capacity_j_per_g_k": {"100 K": 0.114, "150 K": 0.15, "200 K": 0.172, "250 K": 0.186, "300 K": 0.194, "400 K": 0.204, "500 K": 0.209, "600 K": 0.211}, "vibrational_entropy_at_300_k_j_per_k_and_mole_of_atoms": 29.7, "zero_point_energy_mev_per_atom": 41.1}, "notes_on_the_results": {"remarks": ["One melt gave no relaxation. The relaxation stalled."]}, "run_times": ["r²SCAN ground state and Kubo–Greenwood sums in our DFT code, 5 runs (100 atoms): 146 to 176 s each on 16 vCPUs (AMD EPYC).", "r²SCAN relaxation, perturbation theory and Allen–Feldman sums in our DFT code, 2 runs (100 atoms): 558 to 607 s each on 16 vCPUs (AMD EPYC)."]}